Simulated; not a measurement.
{"material": "amorphous In₆₇Ga₃₃ oxide", "nominal_atomic_percent": {"Ga": 13.2, "In": 26.8, "O": 60.0}, "how_its_cells_were_made": "The learned potential PET-MAD-S 1.6 cooled 6 melts of about 100 atoms (starting temperature 3300 to 3800 K) at 72 to 250 K/ps, with its pressure corrected to DFT's, to 45% of their starting temperature, and then to 300 K in a few ps. VASP, in r²SCAN+rVV10 without spin, then relaxed each glass's atoms and volume at 0 K. Springs kept the hot anions from pairing. So fast a quench leaves more disorder than a real glass has, and the composition may really crystallise or unmix.", "cell": "Number 4 of 6. One cell's values scatter about the glass's.", "atoms_in_the_cell": {"Ga": 14, "In": 26, "O": 60}, "structure": {"method": "A learned potential's quench, last relaxed in r²SCAN+rVV10 by our DFT code.", "cubic_cell_side_angstrom": 10.835, "positions_angstrom": {"Ga": [[0.12, 1.56, 8.22], [7.18, 4.74, 4.61], [7.81, 1.71, 3.67], [4.81, 3.01, 3.52], [10.57, 2.5, 2.09], [0.15, 10.7, 10.81], [8.19, 1.47, 6.72], [6.24, 9.76, 8.19], [4.88, 1.98, 7.71], [10.75, 1.01, 5.06], [4.64, 7.59, 10.26], [4.1, 7.78, 3.11], [4.7, 4.8, 9.04], [7.03, 6.73, 9.46]], "In": [[8.04, 0.52, 0.0], [0.52, 4.33, 10.45], [10.23, 9.17, 2.57], [2.35, 2.04, 10.32], [4.68, 10.15, 0.66], [5.41, 2.22, 0.29], [3.87, 4.94, 5.82], [8.02, 3.62, 8.73], [9.45, 9.66, 8.31], [8.96, 6.66, 6.8], [1.55, 7.9, 0.55], [6.87, 7.33, 2.19], [10.7, 4.17, 6.04], [1.8, 6.13, 4.06], [5.38, 7.6, 5.89], [8.23, 9.36, 5.09], [9.78, 6.95, 10.3], [2.74, 1.69, 5.64], [2.27, 0.36, 2.68], [5.1, 10.38, 4.37], [1.67, 6.44, 7.85], [8.22, 4.23, 1.06], [3.01, 9.96, 8.44], [3.74, 5.05, 1.6], [0.86, 9.11, 5.7], [9.78, 6.19, 3.12]], "O": [[7.39, 7.82, 6.17], [7.61, 9.84, 9.44], [5.79, 8.45, 3.93], [5.13, 9.61, 6.55], [9.3, 4.75, 9.99], [6.55, 3.02, 4.22], [9.47, 10.47, 1.16], [0.85, 2.38, 6.04], [3.82, 9.64, 2.68], [7.07, 0.11, 4.12], [5.68, 8.36, 0.74], [3.44, 0.89, 7.41], [6.72, 2.17, 7.63], [0.58, 1.66, 0.68], [0.14, 4.84, 4.03], [10.34, 4.27, 1.52], [3.49, 7.25, 4.83], [6.53, 5.09, 8.72], [5.81, 5.56, 5.5], [2.57, 6.85, 2.13], [2.41, 3.92, 0.47], [4.31, 2.98, 6.23], [1.19, 9.8, 1.48], [8.54, 8.02, 3.28], [6.3, 0.57, 1.13], [7.84, 5.31, 2.92], [5.27, 3.55, 1.8], [1.83, 5.31, 6.02], [9.75, 0.71, 9.48], [3.19, 8.7, 10.31], [1.09, 3.0, 8.9], [1.07, 6.34, 9.94], [4.51, 5.81, 10.56], [10.04, 10.23, 4.37], [7.84, 10.52, 6.92], [4.47, 2.95, 9.33], [3.44, 4.26, 3.76], [0.7, 1.66, 3.4], [4.03, 1.35, 3.89], [0.46, 7.76, 4.06], [9.41, 2.65, 7.57], [4.93, 10.64, 9.29], [1.55, 0.28, 9.44], [8.68, 2.32, 2.19], [3.72, 5.72, 7.83], [7.41, 2.72, 10.55], [9.01, 1.89, 5.09], [5.7, 7.84, 8.73], [1.94, 10.7, 4.84], [5.11, 6.33, 2.54], [8.63, 4.89, 5.71], [10.58, 5.61, 7.56], [9.93, 8.49, 6.58], [8.56, 7.37, 8.72], [10.73, 8.9, 9.94], [7.68, 6.42, 0.37], [10.47, 7.26, 1.42], [10.75, 0.19, 6.95], [2.06, 8.45, 7.34], [3.54, 1.08, 0.92]]}}, "density": {"method": "The volume that VASP's r²SCAN+rVV10 gave after the learned potential's quench.", "known_error": "It was 4% from the measured density (root mean square) in 45 oxide glasses and dense films.", "g_per_cm3": 6.42}, "thermal_conductivity": {"method": "Calculated by the harmonic theory of Allen and Feldman, in r²SCAN+rVV10 without spin, by our plane-wave PAW DFT code. That relaxed the cell's atoms again at its volume, to 0.003 eV/Å, and found its force constants by perturbation theory, at 500 eV and Γ. They were interpolated to 4×4×4 wavevectors, with the long-ranged forces of the Born charges. A mode's diffusivity sums its couplings to the others by the heat flux, and we gave that sum's delta function a Gaussian's standard deviation of 1 meV, which is four spacings of the lower half of the modes. The modes have Bose–Einstein statistics, and the structure is frozen at every temperature. Anharmonicity, the long free paths of sound waves, any electrons' heat and a film's interfaces are left out.", "known_error": "It usually reads low, and it failed its check on films. For about 55 bulk oxide glasses at room temperature, it gave a median 0.8 of the measured value, and 0.65 to 1.1 for eight in ten. About a quarter of those were measured as diffusivities, which we multiplied by our own heat capacities. For 19 oxide and nitride films the median was 0.8 too, but that range was 0.5 to 1.6, and it predicted the changes between one laboratory's films no better than assuming none. In–Zn and In–Ga–Zn oxides read 0.45 to 0.75, and no oxide of Hf or Zr could be checked. Other temperatures are nearly unchecked, and the cold values can be much lower still, as Si₃N₄'s was at 100 K.", "at_300_k_w_per_m_k": 0.776, "along_x_y_and_z_at_300_k_w_per_m_k": [0.823, 0.746, 0.759], "by_temperature_w_per_m_k": {"100 K": 0.441, "150 K": 0.577, "200 K": 0.669, "250 K": 0.732, "300 K": 0.776, "400 K": 0.829, "500 K": 0.857, "600 K": 0.874}}, "dielectric_response": {"method": "Perturbation theory in r²SCAN+rVV10 by our DFT code, on a shifted 2×2×2 mesh, with the ions' part from the harmonic modes at Γ. One soft mode can dominate that part in a cell.", "known_error": "These weren't themselves checked against measurements. In 356 oxide cells both constants were a median 2% above those of a method in VASP, whose static constant erred by about 25% against measured oxides. That one was 1.6 to 1.8 times too high for five of nine films with much La or Zr, and only 0.4 to 0.6 of the four highest measured constants, those of Nb₂O₅, SrTa₂O₆, LaLuO₃ and a bismuth borate.", "electronic_dielectric_constant": 4.25, "static_dielectric_constant": 15.6, "mean_born_charges_e": {"Ga": 2.99, "In": 3.26, "O": -2.11}}, "notes_on_the_results": {"remarks": ["1 of the 6 melts showed Bragg peaks at first, and ended amorphous only when cooled again, faster."]}, "run_times": ["r²SCAN+rVV10 relaxation, perturbation theory with a field and Allen–Feldman sums in our DFT code (100 atoms): 757 s on 16 vCPUs (AMD EPYC)."]}